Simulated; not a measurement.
{"formula": "WO3", "space_group": "P2_1/c", "property": "point defect", "of": {"defect": "Ge on W's site"}, "method": {"name": "r²SCAN supercell at one k-point, searched from several starting structures in PBEsol, corrected for its size, and set against HSE06's band edges", "program": "VASP 6.6.1, with our DFT code for the band edges and the permittivity, and pydefect 0.10.1 for the correction", "known_error": "This sort of defect wasn't checked systematically, but donors' levels deeper than 0.1 eV were 0.4 eV from measured ones on average, and anion vacancies' 0.6 eV; formation energies were 0.5 eV off for Schottky and Frenkel pairs, nearly all in halides, and a like calculation of neutral oxygen vacancies was 0.8 eV off."}, "notes": ["Charges from +4 to −2 were calculated, in a supercell of 64 atoms whose images lie 10.4 Å apart. There, at one mean-value k-point, away from Γ, VASP relaxed 86 defect structures with PBEsol, and then, with r²SCAN, the best at each charge that the defect held. A relaxation stops, often at its first step in the second functional, once it is predicted to gain under 4 meV more in the first or 8 meV in the second, and that gain is counted. One that runs out of steps may have up to 50 meV left. The size correction (after Kumagai and Oba) uses a static permittivity of 10 to 60 by axis.", "The band edges are HSE06's, by our DFT code, 3.1 eV apart. Aligned by the mean electrostatic potential, HSE06's valence-band top lies 0.68 eV below r²SCAN's, and its conduction-band bottom 0.28 eV above r²SCAN's, whose gap is 2.12 eV with the supercell's settings. These values leave out spin–orbit coupling, which narrows the ground state's gap by 0.02 eV. Unless it is said below, a deep level stays put while those edges move, so its depth changes by that edge's shift.", "This Ge has no valence electron left to give once the defect's charge is −2, so at +2 the further holes are on the host's atoms. Only the nearest neighbours are listed, so longer bonds may be left out.", "The remaining notes are on the crystal's structure and ground state.", "The gap in r²SCAN is typically 20 to 30% too narrow, by our tests."], "caution": "Some of these results are doubtful; see the notes after them.", "structure": {"cell": {"a": 5.285, "b": 5.193, "c": 7.742, "beta": 91.37}, "sites": [["W", "4e", 0.2458, 0.2351, 0.2139], ["O", "4e", 0.0395, 0.5372, 0.2827], ["O", "4e", 0.2482, 0.1849, 0.4941], ["O", "4e", 0.4687, 0.5315, 0.7173]], "relaxed_in": "r²SCAN", "starting_structure": "a calculated one from the Materials Project"}, "values": {"stable_charges": null, "transition_levels": null}, "ground_state": {"method": "r²SCAN", "program": "our DFT code", "energy_above_hull_meV_per_atom": 0, "magnetic_order": "none"}, "notes_on_the_results": {"notes": ["The defect's levels aren't settled, since at a charge of +3 a run didn't finish or didn't settle.", "The study goes on without counting those runs of the defect, so none of the numbers below is settled. That leaves no calculated state at a charge of +3, though one there may be stable. It may lie far lower, so any formation energy below may be far too high, and any charge beyond those that were calculated is a guess. As the Fermi level rises through the gap, the defect's charge goes from +2 to −2. (+2/−2) lies 1.31 eV above the valence-band top and 1.78 eV below the conduction-band bottom. It takes more than one electron at once (negative U), and there the charge +1 lies 0.11 eV higher, 0 lies 0.52 eV higher and −1 lies 0.16 eV higher.", "At a charge of −2, it has 6 O at 1.82 to 2.14 Å, where W had 6 O at 1.75 to 2.18 Å. At a charge of +2, it has 5 O at 1.75 to 1.92 Å, where W had 5 O at 1.75 to 2.00 Å (of which 1 O is now 2.50 Å away), and lies 0.8 Å off the site, and one O atom has moved 2.5 Å off its site, and two O have formed a bond of 1.46 Å.", "Formation energy, not settled: 2.97 eV with the Fermi level in mid-gap (0.82 eV at the valence-band top and −0.12 eV at the conduction-band bottom), under the conditions of growth that favour the defect most, with chemical potentials, counted from the elements at 0 K, of −3.25 eV for Ge and −5.95 eV for W, in equilibrium with O₂ gas at 1000 K and 1 bar and solid GeO₂ from the Materials Project. Where the energy is below zero, the defect would form until it had moved the Fermi level.", "At a charge of +2 the defect can capture an electron from the conduction-band bottom, which frees 1.67 eV. Its luminescence isn't settled, since with the atoms held the charge of +1 didn't stay on the defect, so these numbers are only for information. The atoms then rearrange, by 13.9 amu^½ Å in mass-weighted distance, and give 1.87 eV to phonons, which is more than that, so it gives off no light. Of that relaxation, 0.11 eV is the correction for the cell's size, mostly for the ions' polarisation beyond it. The motion and its forces are only those within the cell. An atom moves by 1.5 Å or more, so that distance is too long if a like site lies nearer. By the forces that set off that motion, the phonons' mean energy is 14 meV, and so the Huang–Rhys factor is 138. The two states' parabolas cross 0.01 eV up, which is the classical barrier to capture without light. Any error in HSE06's gap passes into these energies. This capture is at the level (+2/+1), 1.42 eV above the valence-band top and 1.67 eV below the conduction-band bottom. That isn't among the levels above, since the state at a charge of +1 misses being stable by 0.11 eV where it comes nearest. In that state, with one unpaired electron and 91% of the atoms' spin on two O, it has 5 O at 1.76 to 1.91 Å, where W had 5 O at 1.75 to 2.00 Å (of which 1 O is now 2.34 Å away), and lies 0.6 Å off the site, and one O atom has moved 1.4 Å off its site, and two O have formed a bond of 1.36 Å.", "At a charge of +4 at least one starting structure didn't settle, or rearranged the whole cell, and is left out.", "These further numbers aren't settled. A state at a charge of +4 isn't counted, since some of the charge is in a band. If it is counted, then by r²SCAN's own states, at +4, +2, +1, 0, −1 and −2, (+4/+2) lies 0.17 eV above the valence-band top. A carrier in a wide orbital is counted from its band edge there, and moves with it from r²SCAN to HSE06. The energy of so spread a hole depends on the cell. At its one k-point, the perfect crystal's highest filled level lies 0.13 eV below the valence-band top.", "No functional gave this defect settled charges or levels, so there are none to compare."]}, "run_times": {"this_property": ["Our DFT code, r²SCAN single point (16 atoms, 48 k-points): 5 s on 4 vCPUs (AMD EPYC).", "Our DFT code, HSE06 single point with band energies (16 atoms, 48 k-points, bands at 4 k-points): 72 s on 16 vCPUs (Intel Xeon).", "Our DFT code, r²SCAN single point with band energies (16 atoms, 96 k-points, bands at 4 k-points): 7 s on 4 vCPUs (AMD EPYC).", "Our DFT code, r²SCAN DFPT Γ-point phonons, permittivity and Born charges with their ground state (16 atoms, 72 k-points, further k-points of its own for the field's response): 84 s on 16 vCPUs (Intel Xeon).", "pydefect, finite-size charge corrections, 72 runs: 1 to 5 s each on 4 vCPUs (AMD EPYC), summing to 3.1 min.", "Its runs, timed or not, include those on the perfect crystal, and any on an element, but not those behind its hull of competing phases."]}}